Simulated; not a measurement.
{"formula": "Ba2Nb2O7", "space_group": "Cmc2_1", "property": "doping limits", "method": {"name": "r²SCAN supercells of the charged native defects, at one k-point, corrected for their size, and set against HSE06's band edges", "program": "VASP 6.6.1, with our DFT code for the band edges and the permittivity, and pydefect 0.10.1 for the correction", "known_error": "Where two crystals' limits differed by 0.75 eV or more, the one with the lower value had reached the higher measured carrier density in 26 of 26 p-type pairs, mostly against three oxides, and 36 of 47 n-type ones, and in wide gaps the limits can be too hopeful by 0.7 eV or more."}, "notes": ["The limits are from vacancies of Ba, Nb and O; interstitial Ba, Nb and O; the antisites O on Ba, O on Nb, Ba on O, Nb on O and Nb on Ba. Of the sites of O, only three were calculated. Net charges are in brackets, with any spin. With its electrons paired, each is taken at its usual charges, or, if it has none, at growing charges of both signs, up to one that is too great for it, and beyond 4 only as far as its ions' full charges lead. Unpaired electrons are tried where one of those states has a level for them. A listed state needn't be the defect's stable one anywhere in the gap, and at a high charge may include carriers that the host traps beside it. The supercell has 88 atoms, and its images lie 10.0 Å apart. There, at one mean-value k-point, away from Γ, VASP relaxed 117 defect structures with PBEsol, and then, with r²SCAN, each defect's best at each charge that it held. A relaxation stops, often at its first step in the second functional, once it is predicted to gain under 4 meV more in the first or 8 meV in the second, and that gain is counted. One that runs out of steps may have up to 50 meV left. The size correction (after Kumagai and Oba) uses a static permittivity of 25 to 195 by axis.", "A limit is the Fermi level at which the first of these native defects costs nothing, and says nothing of whether a dopant dissolves or is shallow.", "The remaining notes are on the crystal's structure and ground state.", "In a wide-gap oxide of Ti, V, Nb, Ta, Mo or W, the gap in r²SCAN is typically 0 to 15% below the measured edge of absorption, by our tests."], "caution": "Some of these results are doubtful; see the notes after them.", "structure": {"cell": {"a": 4.018, "b": 27.277, "c": 6.019}, "sites": [["Ba", "4a", 0, 0.0514, 0], ["Ba", "4a", 0, 0.2008, 0.4276], ["Nb", "4a", 0, 0.3364, 0.451], ["Nb", "4a", 0, 0.4389, 0.9934], ["O", "4a", 0, 0.0531, 0.5242], ["O", "4a", 0, 0.1527, 0.9833], ["O", "4a", 0, 0.2873, 0.6632], ["O", "4a", 0, 0.2968, 0.2116], ["O", "4a", 0, 0.3906, 0.7828], ["O", "4a", 0, 0.403, 0.2788], ["O", "4a", 0, 0.4941, 0.7899]], "relaxed_in": "r²SCAN", "starting_structure": "a guess, made by putting other elements into another crystal's structure, and relaxing or resizing it with learned potentials"}, "values": {"host_band_gap_eV": 4.26, "p_type_limit_above_valence_band_eV": 1.76, "n_type_limit_below_conduction_band_eV": null, "growth_for_these_limits": "the best for each doping"}, "ground_state": {"method": "r²SCAN", "program": "our DFT code", "energy_above_hull_meV_per_atom": 10, "magnetic_order": "none"}, "notes_on_the_results": {"notes": ["Aligned by the mean electrostatic potential, HSE06's valence-band top lies 0.73 eV below r²SCAN's, and its conduction-band bottom 0.30 eV above r²SCAN's, whose gap is 3.23 eV with the supercell's settings. HSE06 can make a gap this wide too narrow, and both limits too hopeful. In our tests the limits were up to 0.7 eV too hopeful in main-group oxides and nitrides, and the gaps fell shortest in salts, while those of titanates and a tantalate were about right. The chemical potentials are bounded by the crystal's competing phases, calculated in our DFT code with r²SCAN at 0 K, and by O₂ at 1000 K and 1 bar, with free energies from CODATA and the NIST-JANAF tables. Any lower form of its own formula is ignored. These energies put the crystal 10 meV per atom above its competing phases of other formulas, which is within the functional's error, so it is taken as level with them, which narrows the chemical potentials' range or fixes them.", "p-type limit: 1.76 eV, counted from the valence-band top into the gap. With the Fermi level there, interstitial Nb (5+) costs nothing. This is with chemical potentials, counted from the elements at 0 K, of −5.86 eV for Ba, −7.82 eV for Nb and −1.10 eV for O, in equilibrium with O₂ gas at 1000 K and 1 bar, solid BaNb₂O₆ from the Materials Project and solid Ba₅Nb₄O₁₅ from the Materials Project.", "In that growth, with the Fermi level at the valence-band top, the formation energies, in the order in which the donors would pin it, are −8.80 eV for interstitial Nb (5+), −5.16 eV for Nb on Ba (3+), −11.86 eV for Nb on O (7+), −3.18 eV for the O vacancy (2+), −8.60 eV for Nb on O (6+, spin 1/2), −3.89 eV for the O vacancy (3+, spin 1/2), −5.24 eV for Nb on O (5+), −2.06 eV for interstitial Ba (3+, spin 1/2), −1.50 eV for Ba on O (3+, spin 1/2), −0.67 eV for interstitial Ba (2+), −1.31 eV for Nb on O (4+, spin 1/2), 0.27 eV for O on Ba (4+), 0.78 eV for O on Ba (3+, spin 1/2), 2.55 eV for Nb on O (3+, spin 1), 2.46 eV for O on Ba (2+), 2.83 eV for Ba on O (2+), 3.18 eV for interstitial Ba (+, spin 1/2), 6.50 eV for Nb on O (2+, spin 1/2), 3.31 eV for O on Ba (+, spin 1/2) and 10.44 eV for Nb on O (+). For Ba on O (4+) there is only a rough estimate from PBEsol, by which it would pin the Fermi level later. Interstitial Nb (5+) has 7 O at 1.98 to 2.32 Å, and 3 Ba atoms have moved 0.8 to 1.0 Å away from it.", "n-type limit: not settled, since a calculation gave no energy for the Nb vacancy (5−), which might pin first. The structures that did settle put it at 0.11 eV or more, counted from the conduction-band bottom into the gap. With the Fermi level at that value, the Ba vacancy (2−) costs nothing. This is with chemical potentials, counted from the elements at 0 K, of −3.16 eV for Ba, −1.07 eV for Nb and −3.80 eV for O, in equilibrium with solid BaNb₂O₆ from the Materials Project, solid Ba₅Nb₄O₁₅ from the Materials Project and solid Ba₉Nb₁₀O₃₀ from the Materials Project.", "In that growth, with the Fermi level at the conduction-band bottom, the formation energies, in the order in which the acceptors would pin it, are −0.22 eV for the Ba vacancy (2−), 0.03 eV for O on Ba (4−), 0.70 eV for interstitial O (2−), 3.40 eV for O on Nb (5−), 2.55 eV for O on Ba (3−, spin 1/2), 5.38 eV for O on Nb (4−, spin 1/2), 4.46 eV for O on Ba (2−), 8.75 eV for O on Nb (3−), 2.93 eV for interstitial O (−, spin 1/2), 3.98 eV for the Ba vacancy (−, spin 1/2), 9.69 eV for O on Nb (2−, spin 1/2), 8.22 eV for Nb on O (−), 8.73 eV for O on Ba (−, spin 1/2) and 12.87 eV for O on Nb (−). Around the Ba vacancy (2−), its 12 nearest O (at first 2.71 to 3.16 Å away) move about 0.05 Å outwards.", "O on Nb (+) is left out, since it doesn't hold that charge here, and takes electrons from the valence band or from distant atoms. O on Nb (7−), O on Nb (6−), Ba on O (2−), Ba on O (−), Nb on O (3−) and Nb on O (2−) are left out, since each doesn't hold that charge here, and gives electrons to the conduction band or to distant atoms. Whether a defect holds a charge was tested only in PBEsol or r²SCAN, so a state that is left out might be held with the Fermi level between r²SCAN's band edge and HSE06's. One of the runs for each of O on Ba (4−), O on Nb (3−) and O on Nb (7−) gave no usable energy, so a cheaper form may have been missed. A hole or an electron in a wide orbital that is made of a band's own states is taken to move with that band's edge from r²SCAN to HSE06. The formation energies above include that change, which is 0.30 eV for interstitial Ba (+, spin 1/2), 0.59 eV for Ba on O (2+), 1.18 eV for Nb on O (+), 0.59 eV for Nb on O (3+, spin 1), 0.89 eV for Nb on O (2+, spin 1/2), 0.30 eV for Nb on O (4+, spin 1/2), 0.73 eV for the Ba vacancy (−, spin 1/2), 0.73 eV for O on Ba (−, spin 1/2) and 0.59 eV for Nb on O (−)."]}, "run_times": {"this_property": ["Our DFT code, r²SCAN single point (22 atoms, 40 k-points): 19 s on 4 vCPUs (AMD EPYC).", "Our DFT code, HSE06 single point (22 atoms, 36 k-points): 82 s on 16 vCPUs (AMD EPYC).", "Our DFT code, r²SCAN single point with band energies (22 atoms, 100 k-points, bands at 4 k-points): 35 s on 4 vCPUs (AMD EPYC).", "Our DFT code, r²SCAN DFPT Γ-point phonons, permittivity and Born charges with their ground state (22 atoms, 40 k-points, further k-points of its own for the field's response): 1.8 min on 16 vCPUs (AMD EPYC).", "Our DFT code, r²SCAN DFPT Γ-point phonons with their ground state (22 atoms, 120 k-points): 3.3 min on 16 vCPUs (AMD EPYC).", "pydefect, finite-size charge corrections, 150 runs: 2 to 5 s each on 4 vCPUs, summing to 7.7 min.", "Its runs, timed or not, include those on the perfect crystal, and any on an element, but not those behind its hull of competing phases."]}}